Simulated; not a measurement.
{"formula": "Rb3CuCd2Cl9", "space_group": "C2/m", "property": "Bader charges", "method": {"name": "r²SCAN+U+rVV10 (U = 3 eV on Cu), with Bader's analysis of the density", "program": "our DFT code", "known_error": "In our tests on over 100 crystals, our DFT code's and VASP's mean charges of an element differed by 0.01 e in the median, and by about 0.3 e at most, in perchlorates, where our DFT code's match a calculation with all the electrons."}, "notes": ["Sites are numbered by element in the order of the structure's list, and are given only where an element's atoms differ by 0.05 e or more.", "A Bader charge is not an oxidation state: in a salt it's usually smaller, and in an alloy it also counts how the atoms share the space.", "Our own script averages the atoms' charges, and gives any maximum of the density on a bond between two like atoms of a non-metal or metalloid to those atoms.", "The remaining notes are on the crystal's structure and ground state.", "In our tests on five chlorides and bromides, the gap in r²SCAN with a U was up to 1.5 eV too narrow.", "r²SCAN+U+rVV10 can choose the wrong magnetic order, or give one to a crystal that really has none.", "With a U, an order of the d orbitals can distort a crystal far more than it really does."], "structure": {"cell": {"a": 12.649, "b": 7.077, "c": 8.775, "beta": 91.4}, "sites": [["Rb", "2a", 0, 0, 0], ["Rb", "4i", 0.3295, 0, 0.677], ["Cu", "2c", 0, 0, 0.5], ["Cd", "4i", 0.338, 0, 0.1785], ["Cl", "2b", 0, 0.5, 0], ["Cl", "4e", 0.25, 0.25, 0], ["Cl", "4i", 0.1884, 0, 0.3593], ["Cl", "8j", 0.0592, 0.2317, 0.6686]], "relaxed_in": "r²SCAN+U+rVV10 (U = 3 eV on Cu)", "starting_structure": "a calculated one from the Alexandria database"}, "values": {"mean_charges_e": {"Rb": 0.88, "Cu": 1.05, "Cd": 1.23, "Cl": -0.68}, "charges_of_unlike_sites_e": {"Cl1": -0.7, "Cl2": -0.71, "Cl3": -0.71, "Cl4": -0.65}, "mean_basin_volumes_Å3": {"Rb": 28.0, "Cu": 10.6, "Cd": 15.3, "Cl": 29.7}}, "ground_state": {"method": "r²SCAN+U+rVV10", "program": "our DFT code", "energy_above_hull_meV_per_atom": 28, "magnetic_order": "antiferromagnetic"}, "notes_on_the_results": {"notes": ["The remaining notes are on the crystal's structure and ground state.", "The crystal's relaxation began in space group P-3m1 with 15 atoms in the primitive cell, and didn't keep that symmetry."]}, "run_times": {"this_property": ["Our DFT code, r²SCAN+U+rVV10 single point with Bader charges (30 atoms, 72 k-points, spin-polarised): 3.2 min on 16 vCPUs (Intel Xeon)."]}}